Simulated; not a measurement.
{"series": "surface segregation, as the face changes (dopant: Zn; its sublattice: cation sites; crystal: GaAs; cover: none; strain: strained by +3.0% in its plane)", "what_changes": "the face", "about": "These values are gathered from the members' own records, and the series may have further members that aren't given here. A pair of members is compared in the methods that have both. The methods disagree on it if two put it in opposite orders, each by more than any stated margin, and it's otherwise too close to tell if one is within that margin. Signs are counted likewise. A percentage is null where the mean size is within the margin. Agreement between methods doesn't show that they're right.", "quantities": [{"quantity": "the segregation energy from a deep layer to the lowest site in the outermost layer of the atoms that it replaces, with any cover left in place, in eV", "methods_and_checks": ["Plane-wave PAW DFT on slabs in the DFT code, with no zero-point terms. The structures were relaxed with r²SCAN+rVV10, and any other method is a single point on those. This sort of step missed our check against measurements. Against 6 measured segregation enthalpies on Si(001) and Ge(001), r²SCAN+rVV10 was off by 0.29 eV on average (53% of their mean size), and too low in 4. On the same structures the error was 0.30 eV (53%) in HSE06-D3(BJ), 0.26 eV (47%) in rev-vdW-DF2, 0.28 eV (51%) in RPBE. Of 9 differences over 0.3 eV between those cases, r²SCAN+rVV10 had the right sign in 8, and was off by 0.39 eV (72%) on average. The references are all one laboratory's, from growth that may not have reached equilibrium, and no compound was checked. RPBE has no dispersion term, so can put a state that dispersion binds, as it does a large adsorbed molecule, far too high. The methods' agreement is therefore also counted without it. "], "members": [{"member": "(001)-c(4×4)β", "note": "Its own record lists a doubt. The program warned of one of its states in HSE06-D3(BJ).", "r²SCAN+rVV10": -0.35, "HSE06-D3(BJ)": -0.55, "rev-vdW-DF2": -0.18, "RPBE": -0.25}, {"member": "(110)", "note": "The program warned of one of its states in HSE06-D3(BJ).", "r²SCAN+rVV10": -0.23, "HSE06-D3(BJ)": -0.41, "rev-vdW-DF2": -0.07, "RPBE": -0.13}], "agreement": {"margin": 0.03, "all methods but RPBE": {"on_each_member's_sign": {"agree": 2, "disagree": 0}, "on_each_pair's_order": {"agree": 1, "disagree": 0}}, "all methods": {"on_each_member's_sign": {"agree": 2, "disagree": 0}, "on_each_pair's_order": {"agree": 1, "disagree": 0}}, "HSE06-D3(BJ) against r²SCAN+rVV10": {"on_each_member's_sign": {"agree": 2, "disagree": 0}, "on_each_pair's_order": {"agree": 1, "disagree": 0}, "mean_difference": -0.19, "mean_absolute_difference_as_percent_of_the_mean_size": 65.5, "mean_absolute_difference_in_changes_between_members_as_percent_of_their_mean_size": 16.7}, "rev-vdW-DF2 against r²SCAN+rVV10": {"on_each_member's_sign": {"agree": 2, "disagree": 0}, "on_each_pair's_order": {"agree": 1, "disagree": 0}, "mean_difference": 0.165, "mean_absolute_difference_as_percent_of_the_mean_size": 56.9, "mean_absolute_difference_in_changes_between_members_as_percent_of_their_mean_size": 8.3}, "RPBE against r²SCAN+rVV10": {"on_each_member's_sign": {"agree": 2, "disagree": 0}, "on_each_pair's_order": {"agree": 1, "disagree": 0}, "mean_difference": 0.1, "mean_absolute_difference_as_percent_of_the_mean_size": 34.5, "mean_absolute_difference_in_changes_between_members_as_percent_of_their_mean_size": 0.0}}}, {"quantity": "the segregation energy from a deep layer to the lowest site in the second outermost layer of the atoms that it replaces, with any cover left in place, in eV", "methods_and_checks": ["Plane-wave PAW DFT on slabs in the DFT code, with no zero-point terms. The structures were relaxed with r²SCAN+rVV10, and any other method is a single point on those. This sort of step missed our check against measurements. Against 6 measured segregation enthalpies on Si(001) and Ge(001), r²SCAN+rVV10 was off by 0.29 eV on average (53% of their mean size), and too low in 4. On the same structures the error was 0.30 eV (53%) in HSE06-D3(BJ), 0.26 eV (47%) in rev-vdW-DF2, 0.28 eV (51%) in RPBE. Of 9 differences over 0.3 eV between those cases, r²SCAN+rVV10 had the right sign in 8, and was off by 0.39 eV (72%) on average. The references are all one laboratory's, from growth that may not have reached equilibrium, and no compound was checked. RPBE has no dispersion term, so can put a state that dispersion binds, as it does a large adsorbed molecule, far too high. The methods' agreement is therefore also counted without it. "], "members": [{"member": "(001)-c(4×4)β", "note": "Its own record lists a doubt. The program warned of one of its states in HSE06-D3(BJ).", "r²SCAN+rVV10": -0.1, "HSE06-D3(BJ)": -0.15, "rev-vdW-DF2": -0.06, "RPBE": -0.06}, {"member": "(110)", "note": "The program warned of one of its states in HSE06-D3(BJ).", "r²SCAN+rVV10": 0.0, "HSE06-D3(BJ)": -0.02, "rev-vdW-DF2": 0.02, "RPBE": 0.01}], "agreement": {"margin": 0.03, "all methods but RPBE": {"on_each_member's_sign": {"agree": 1, "disagree": 0, "too_close_to_tell": 1}, "on_each_pair's_order": {"agree": 1, "disagree": 0}}, "all methods": {"on_each_member's_sign": {"agree": 1, "disagree": 0, "too_close_to_tell": 1}, "on_each_pair's_order": {"agree": 1, "disagree": 0}}, "HSE06-D3(BJ) against r²SCAN+rVV10": {"on_each_member's_sign": {"agree": 1, "disagree": 0, "too_close_to_tell": 1}, "on_each_pair's_order": {"agree": 1, "disagree": 0}, "mean_difference": -0.035, "mean_absolute_difference_as_percent_of_the_mean_size": 70.0, "mean_absolute_difference_in_changes_between_members_as_percent_of_their_mean_size": 30.0}, "rev-vdW-DF2 against r²SCAN+rVV10": {"on_each_member's_sign": {"agree": 1, "disagree": 0, "too_close_to_tell": 1}, "on_each_pair's_order": {"agree": 1, "disagree": 0}, "mean_difference": 0.03, "mean_absolute_difference_as_percent_of_the_mean_size": 60.0, "mean_absolute_difference_in_changes_between_members_as_percent_of_their_mean_size": 20.0}, "RPBE against r²SCAN+rVV10": {"on_each_member's_sign": {"agree": 1, "disagree": 0, "too_close_to_tell": 1}, "on_each_pair's_order": {"agree": 1, "disagree": 0}, "mean_difference": 0.025, "mean_absolute_difference_as_percent_of_the_mean_size": 50.0, "mean_absolute_difference_in_changes_between_members_as_percent_of_their_mean_size": 30.0}}}]}